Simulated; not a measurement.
{"material": "amorphous Sn₅₈Zn₂₃In₁₉ oxide", "family": "amorphous oxide semiconductors", "design": {"base": "Sn", "second": "Zn", "second_percent": 23, "third": "In", "third_percent": 19, "fourth": null, "fourth_percent": 0}, "nominal_atomic_percent": {"In": 7.1, "O": 62.62, "Sn": 21.68, "Zn": 8.6}, "method": "One cell of this glass, which learned potentials quenched from the melt and DFT then relaxed. One cell's values scatter about the glass's. Springs kept the hot anions from pairing. So fast a quench leaves more disorder than a real glass has, and the composition may really crystallise or unmix. VASP then calculated the cells in r²SCAN+rVV10 at one k-point, without spin. A cell counts as relaxed if no force is over 0.15 eV/Å. A learned potential proposes how the ions follow a strain or a field, and directions in which it slides are pinned. That can leave one cell's modulus a fifth too high. The moduli are Voigt's averages, an upper bound. Neighbours are counted within 1.32 times the cation's usual distance to its three nearest anions, and their means are over the cations. The mean bond length averages each kind of bond's median. The formation energy is from the elements' crystals and molecules, whose runs had their own cutoff and k-meshes, with no correction. The electrons' responses are plain r²SCAN's. ε∞ is from our DFT code, by perturbation theory on a 3×3×3 mesh, with the cells as VASP had relaxed them. The ions' part of κ is VASP's, with Born charges from a finite field at one k-point. The spectrum is VASP's, of independent electrons on a 3×3×3 mesh, with the empty bands raised by HSE06's shift. Tauc's line is fitted where α is 30,000 to 200,000 per cm, and no gap is given where it ends well below the cells' lowest transitions. The index is at 633 nm, from our DFT code's ε∞, with that spectrum's dispersion.", "check_against_measurements": {"summary": "Against measurements on dense films and bulk glasses of oxides and oxynitrides, this method's mean error, and its root-mean-square error in a change, were: density 1% low and 5% (45 cases); Young's modulus 18% low and 21% (29 cases); index 1% high and 3% (34 cases); dielectric constant κ 3% low and 37% (76 cases); Tauc gap 13% low and 23% (31 cases, and 1 with no value). Over amorphous materials of all sorts, they were 1% high and 2% for 50 bond lengths, and 1% high and 13% for 53 coordination numbers. No formation energy or thermal conductivity was compared. Those cases had ε∞ from VASP's finite field at one k-point, so the index and κ with our DFT code's ε∞ haven't been compared with measurements.", "properties": {"density": {"bar": "met", "least_change_taken_as_resolved": "12%"}, "Young's modulus": {"bar": "missed, with an error in a change of 21% (23% among films), against a bar of 11% and 64% for predicting no change", "least_change_taken_as_resolved": "26%"}, "refractive index": {"bar": "missed, with an error in a change of 4.1% among films, against a bar of 3.5% and 19% for predicting no change", "least_change_taken_as_resolved": "7%"}, "dielectric constant κ": {"bar": "missed, with an error in a change of 37% (45% among films), against a bar of 15% and 90% for predicting no change", "least_change_taken_as_resolved": "57%"}, "mean bond length": {"bar": "missed, with an error in a change of 2.7% among films, against a bar of 2% and 22% for predicting no change", "least_change_taken_as_resolved": "4%"}, "mean coordination number": {"bar": "missed, with an error in a change of 13% (15% among films), against a bar of 10% and 69% for predicting no change", "least_change_taken_as_resolved": "17%"}}}, "atoms_in_the_cell": {"In": 8, "O": 65, "Sn": 22, "Zn": 9}, "density_g_per_cm3": 6.402, "youngs_modulus_gpa": 109.058, "mean_coordination": 5.436, "mean_bond_length_angstrom": 2.076, "formation_energy_ev_per_atom": -1.721, "static_dielectric_constant": 14.108, "refractive_index": 2.122, "bulk_modulus_gpa": 107.119, "shear_modulus_gpa": 40.989, "electronic_dielectric_constant": 4.269, "hse06_gap_between_levels_at_gamma_ev": 2.208, "failures": [], "structure_from_the_learned_potential": {"cubic_cell_side_angstrom": 11.035, "positions_angstrom": {"In": [[7.61, 2.151, 3.333], [2.472, 9.519, 1.921], [10.125, 2.209, 6.062], [8.31, 9.855, 10.224], [5.669, 3.692, 0.978], [10.256, 10.921, 3.882], [4.812, 7.806, 3.802], [7.535, 10.812, 6.267]], "O": [[6.082, 7.1, 2.287], [8.682, 8.998, 6.033], [0.993, 8.001, 1.682], [5.705, 1.732, 4.168], [2.254, 3.972, 4.462], [2.986, 4.805, 8.331], [10.218, 9.867, 0.175], [5.732, 9.621, 3.067], [9.478, 1.059, 1.91], [8.099, 8.376, 0.776], [4.736, 4.916, 10.588], [8.278, 6.327, 9.265], [2.619, 6.653, 6.053], [3.831, 2.14, 7.722], [8.657, 3.444, 6.784], [3.812, 3.253, 1.977], [7.744, 1.096, 9.712], [0.872, 8.231, 7.439], [0.883, 2.545, 7.133], [0.685, 5.366, 7.409], [9.426, 9.069, 3.323], [1.33, 2.036, 1.808], [3.45, 6.333, 3.399], [9.279, 6.534, 6.507], [2.357, 2.897, 10.161], [4.763, 1.992, 10.682], [4.037, 8.695, 0.914], [9.684, 3.899, 1.085], [5.898, 4.468, 2.902], [2.096, 0.04, 0.048], [10.566, 4.346, 4.825], [6.565, 10.406, 0.175], [9.444, 6.516, 2.684], [2.217, 7.096, 10.116], [3.628, 0.349, 2.24], [7.613, 6.47, 4.575], [0.453, 1.345, 4.798], [9.281, 8.902, 8.664], [0.732, 10.499, 2.513], [8.394, 4.059, 3.56], [8.741, 3.511, 9.726], [3.086, 9.216, 3.968], [0.317, 4.759, 10.092], [7.383, 5.246, 0.549], [4.844, 4.236, 5.547], [5.887, 7.71, 10.356], [3.874, 7.684, 8.23], [3.277, 1.316, 5.03], [6.156, 3.848, 8.779], [6.724, 9.336, 7.834], [0.408, 7.185, 4.679], [6.332, 6.384, 7.73], [6.535, 1.559, 7.051], [9.342, 0.494, 7.238], [5.162, 7.817, 5.795], [5.44, 10.633, 5.774], [4.303, 10.273, 9.032], [8.599, 0.945, 4.701], [0.981, 0.042, 8.107], [0.211, 9.853, 5.508], [1.076, 4.909, 1.852], [10.667, 1.789, 10.571], [10.335, 6.862, 0.099], [7.097, 2.261, 1.325], [2.927, 9.897, 6.557]], "Sn": [[7.681, 2.606, 8.291], [4.555, 11.01, 3.969], [1.791, 8.581, 5.519], [7.98, 7.643, 7.588], [2.087, 6.752, 8.113], [6.333, 5.89, 9.715], [4.191, 3.425, 9.228], [8.79, 2.144, 0.266], [1.205, 3.749, 8.596], [9.301, 5.25, 10.596], [9.954, 8.294, 1.527], [1.204, 6.359, 0.567], [1.119, 5.376, 5.393], [10.572, 9.873, 7.445], [9.367, 7.577, 4.703], [4.893, 2.233, 6.03], [3.102, 1.705, 0.849], [6.098, 8.737, 1.148], [4.747, 9.254, 7.2], [7.483, 5.733, 2.688], [0.184, 0.428, 0.874], [4.011, 4.498, 3.616]], "Zn": [[4.927, 6.018, 6.455], [4.003, 8.218, 10.094], [0.585, 3.411, 0.591], [8.605, 4.91, 5.528], [10.317, 4.646, 2.87], [5.618, 0.364, 9.93], [1.768, 2.218, 3.754], [2.466, 10.743, 9.146], [1.888, 0.795, 6.454]]}}, "structure_relaxed_by_dft": {"cubic_cell_side_angstrom": 11.019, "positions_angstrom": {"In": [[7.617, 2.107, 3.299], [2.474, 9.51, 1.924], [10.123, 2.218, 6.02], [8.273, 9.795, 10.155], [5.645, 3.695, 0.962], [10.24, 10.877, 3.898], [4.852, 7.803, 3.814], [7.529, 10.802, 6.265]], "O": [[6.094, 7.093, 2.28], [8.479, 8.937, 5.932], [0.999, 7.989, 1.702], [5.715, 1.717, 4.139], [2.245, 3.972, 4.47], [2.973, 4.789, 8.309], [10.19, 9.856, 0.145], [5.753, 9.622, 3.071], [9.444, 1.061, 1.909], [8.099, 8.325, 0.734], [4.708, 4.923, 10.557], [8.277, 6.33, 9.237], [2.62, 6.636, 6.061], [3.834, 2.129, 7.691], [8.683, 3.459, 6.795], [3.773, 3.274, 1.953], [7.712, 1.102, 9.676], [0.915, 8.246, 7.476], [0.9, 2.578, 7.09], [0.665, 5.377, 7.426], [9.384, 9.056, 3.291], [1.311, 2.02, 1.812], [3.459, 6.354, 3.371], [9.273, 6.526, 6.472], [2.346, 2.863, 10.131], [4.752, 1.994, 10.668], [4.05, 8.702, 0.924], [9.662, 3.896, 1.086], [5.869, 4.457, 2.889], [2.092, 0.03, 0.067], [10.55, 4.291, 4.83], [6.593, 10.406, 0.205], [9.426, 6.497, 2.691], [2.229, 7.062, 10.125], [3.628, 0.356, 2.243], [7.56, 6.444, 4.564], [0.482, 1.284, 4.816], [9.289, 8.869, 8.603], [0.705, 10.455, 2.506], [8.37, 4.027, 3.557], [8.742, 3.516, 9.701], [3.089, 9.208, 3.972], [0.318, 4.743, 10.09], [7.371, 5.233, 0.534], [4.828, 4.242, 5.529], [5.89, 7.706, 10.339], [3.865, 7.696, 8.233], [3.289, 1.338, 5.009], [6.146, 3.838, 8.77], [6.724, 9.341, 7.89], [0.407, 7.159, 4.681], [6.312, 6.362, 7.709], [6.554, 1.602, 6.991], [9.352, 0.483, 7.23], [5.148, 7.836, 5.813], [5.428, 10.638, 5.79], [4.326, 10.307, 9.016], [8.602, 0.948, 4.706], [1.008, 0.098, 8.136], [0.115, 9.739, 5.519], [1.093, 4.884, 1.882], [10.645, 1.782, 10.546], [10.354, 6.838, 0.116], [7.076, 2.265, 1.298], [2.912, 9.91, 6.539]], "Sn": [[7.676, 2.618, 8.271], [4.551, 10.989, 3.973], [1.791, 8.564, 5.517], [7.948, 7.631, 7.538], [2.094, 6.737, 8.124], [6.327, 5.888, 9.697], [4.178, 3.414, 9.207], [8.771, 2.148, 0.251], [1.184, 3.739, 8.592], [9.292, 5.254, 10.575], [9.943, 8.286, 1.508], [1.236, 6.341, 0.612], [1.098, 5.36, 5.412], [10.619, 9.888, 7.491], [9.329, 7.566, 4.676], [4.9, 2.245, 5.994], [3.09, 1.701, 0.854], [6.11, 8.727, 1.148], [4.739, 9.272, 7.219], [7.466, 5.7, 2.681], [0.17, 0.422, 0.873], [3.982, 4.508, 3.597]], "Zn": [[4.884, 6.023, 6.444], [3.995, 8.188, 10.105], [0.58, 3.404, 0.606], [8.558, 4.89, 5.512], [10.302, 4.615, 2.878], [5.657, 0.383, 9.925], [1.749, 2.217, 3.759], [2.501, 10.769, 9.162], [1.951, 0.853, 6.485]]}}, "run_times": ["r²SCAN response to a field in our DFT code, 4 runs (99 to 104 atoms): 27 to 31 s each on one H100."]}